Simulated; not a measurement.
{"formula": "Sc4Zr9Zn11", "space_group": "Cmmm", "property": "magnetic ground state among collinear orders", "method": {"name": "r²SCAN", "program": "dft", "known_error": "On metals with no moment on V to Ni or in an f shell in our tests, it told rightly whether a magnet has a net moment or is an antiferromagnet in 4 of 7, gave moments to 7 of 18 that have no magnetic order, and made weak magnets' moments several times too large. Its competing phases and elements may have used any of our builds. Put on one zero, their energies agreed within 0.13 meV per atom in nine of ten, but about one magnetic run in fifty ended in another state."}, "notes": ["The moments are spins alone, and a site's is that within a sphere whose radius is about 0.4 of its atom's shortest bond.", "A label such as Zr1 counts that element's sites, in the structure's order.", "r²SCAN can give a metal moments that are too large, or that the real one lacks, and can choose the wrong order."], "caution": "Some of these results are doubtful; see the notes after them.", "structure": {"cell": {"a": 14.211, "b": 20.51, "c": 3.105}, "sites": [["Sc", "8p", 0.1653, 0.0849, 0], ["Zr", "2a", 0, 0, 0], ["Zr", "8p", 0.112, 0.4079, 0], ["Zr", "8p", 0.1159, 0.2337, 0], ["Zn", "2c", 0.5, 0, 0.5], ["Zn", "4h", 0.2854, 0, 0.5], ["Zn", "4j", 0, 0.1298, 0.5], ["Zn", "4j", 0, 0.3186, 0.5], ["Zn", "8q", 0.2306, 0.3192, 0.5]], "relaxed_in": "r²SCAN", "starting_structure": "a calculated one from the Alexandria database"}, "values": {"magnetic_order": "antiferromagnetic", "kind_of_order_is_decided_in_this_method": true, "net_moment_μB_per_formula_unit": 0.0, "site_moments_μB": {"Sc": [0.16, -0.16], "Zr1": [0.84, -0.84], "Zr3": [0.1, -0.1]}, "list_of_orders": [{"order": "the ground state's order (spins opposed in half of the Zr1–Zr1 pairs at 3.11 Å and none at 12.47 Å)", "energy_meV_per_magnetic_atom": -4.5}, {"order": "parallel spins", "energy_meV_per_magnetic_atom": 0}, {"order": "spins opposed in none of the Zr1–Zr1 pairs at 3.11 Å and half at 12.47 Å", "energy_meV_per_magnetic_atom": 0.7}, {"order": "spins opposed in half of the Zr1–Zr1 pairs at 3.11 Å and all at 12.47 Å", "energy_meV_per_magnetic_atom": 4.2}, {"order": "spins opposed in all of the Zr1–Zr1 pairs at 3.11 Å and none at 12.47 Å", "energy_meV_per_magnetic_atom": 46}]}, "ground_state": {"method": "r²SCAN", "program": "dft", "energy_above_hull_meV_per_atom": 82}, "notes_on_the_results": {"notes": ["By their coarse meshes of k-points, the list's energies can be several meV off.", "Spins are opposed in half of the Zr1–Zr1 pairs at 3.11 Å. The spins form (001) layers 3.1 Å apart, two up and two down.", "This is the lowest state found from nine collinear starts. The list's distances and energies, per magnetic atom, are from rougher runs with fewer k-points, on the structure relaxed from parallel spins. With the two compared states relaxed and with the full k-points, this state lies 5.6 meV per magnetic atom below parallel spins. The list leaves out further states, from +4.5 up. The atoms that count as magnetic here are 1/9 of the Zr.", "By our own fit to the orders' energies, the couplings compete. So a non-collinear order, which this search leaves out, is likely to be lower.", "In its magnetic order, a distortion shifts atoms by up to 0.01 Å, which is averaged out in the structure that is given."]}}